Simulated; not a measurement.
{"formula": "Zr4MnRh3", "space_group": "P4/mmm", "property": "relaxed structure and formation energy", "method": {"name": "r²SCAN", "program": "dft", "known_error": "On magnetic metals in our tests, it missed measured formation enthalpies by 0.08 eV per atom and volumes by 2% on average. Its competing phases and elements may have used any of our builds. Put on one zero, their energies agreed within 0.13 meV per atom in nine of ten, but about one magnetic run in fifty ended in another state."}, "notes": ["A learned potential took the relaxation's first steps, and DFT finished it. No distortion of lower symmetry was looked for, except any that an order of spins or orbitals brings, so the crystal may be unstable against one.", "The hull is built from a list of measured and predicted phases of these elements, in the same method. Most of those were relaxed by a learned potential and then loosely by DFT, which in a few left the potential's cell as it was.", "In our tests the cohesive energies of 22 transition metals missed by 0.4 eV per atom on average, and a compound carries its elements' errors in proportion.", "The states at the Fermi level are averaged over about 0.1 eV.", "A label such as Zr1 counts that element's sites, in the structure's order.", "The formation energy is relative to ω-Zr (lower in r²SCAN than its usual form), antiferromagnetic δ-Mn (lower in r²SCAN than its usual form) and fcc Rh.", "Our list of phases has no other structure of this formula, so none was compared.", "r²SCAN can give a metal moments that are too large, or that the real one lacks, and can choose the wrong order."], "caution": "Some of these results are doubtful; see the notes after them.", "values": {"formation_energy_eV_per_atom": -0.622, "energy_above_hull_meV_per_atom": 64, "cohesive_energy_eV_per_atom": 5.91, "band_gap_eV": 0.0, "states_at_fermi_level_per_eV_per_atom": 0.72, "unenhanced_sommerfeld_coefficient_mJ_per_K2_per_mol_of_atoms": 1.69, "density_g_per_cm3": 8.45, "volume_Å3_per_atom": 17.9, "magnetic_order": "antiferromagnetic", "kind_of_order_is_decided_in_this_method": false, "net_moment_μB_per_formula_unit": 0.0, "dimensions_of_bonding": 3, "is_polar": false, "nearest_neighbours_Å": {"Zr–Rh": 2.8, "Zr–Mn": 2.9}, "neighbours": {"Zr1": "4 Rh at 2.88 Å, 4 Mn at 2.90 Å and 6 Zr (1 at 3.27, 4 at 3.29 and 1 at 3.46 Å)", "Zr2": "8 Rh (4 at 2.80 and 4 at 2.84 Å) and 6 Zr (1 at 3.26, 1 at 3.27 and 4 at 3.29 Å)", "Mn": "8 Zr at 2.90 Å and 4 Mn at 3.29 Å", "Rh1": "8 Zr at 2.84 Å and 6 Rh (2 at 3.20 and 4 at 3.29 Å)", "Rh2": "8 Zr (4 at 2.80 and 4 at 2.88 Å) and 5 Rh (1 at 3.20 and 4 at 3.29 Å)"}, "shortest_distances_of_other_pairs_Å": {"Mn–Rh": 3.44}, "lowest_mixture_of_other_formulas": [{"formula": "ZrRh", "space_group": "Pnma", "share_of_atoms": 0.656, "formation_energy_eV_per_atom": -0.871, "structure_is_from": "the Materials Project"}, {"formula": "ZrMn2", "space_group": "P6_3/mmc", "share_of_atoms": 0.188, "formation_energy_eV_per_atom": -0.171, "structure_is_from": "the Materials Project"}, {"formula": "Zr7Rh3", "space_group": "P6_3mc", "share_of_atoms": 0.156, "formation_energy_eV_per_atom": -0.532, "structure_is_from": "Alexandria"}], "energy_above_that_mixture_meV_per_atom": 64}, "structure": {"cell": {"a": 3.285, "c": 13.263}, "sites": [["Zr", "2g", 0, 0, 0.1304], ["Zr", "2g", 0, 0, 0.377], ["Mn", "1c", 0.5, 0.5, 0], ["Rh", "1d", 0.5, 0.5, 0.5], ["Rh", "2h", 0.5, 0.5, 0.259]], "relaxed_in": "r²SCAN", "before_relaxation": {"source": "a calculated one from the Alexandria database", "space_group": "P4/mmm", "cell": {"a": 3.288, "c": 12.964}, "sites": [["Zr", "2g", 0, 0, 0.1186], ["Zr", "2g", 0, 0, 0.3734], ["Mn", "1c", 0.5, 0.5, 0], ["Rh", "1d", 0.5, 0.5, 0.5], ["Rh", "2h", 0.5, 0.5, 0.2487]]}}, "notes_on_the_results": {"notes": ["The magnetic order is undecided, since the lowest states are too close to rank with confidence."]}, "run_times": {"relaxation_and_ground_state": ["The learned potential PET-OMat, first guess at the structure, which DFT may not use (8 atoms): 10 s on 4 vCPUs (AMD EPYC).", "r²SCAN single point, 5 runs (8 atoms, spin-polarised): from 16 s (64 k-points) to 38 s (256 k-points, light settings) on 4 vCPUs (AMD EPYC), summing to 2.0 min.", "r²SCAN relaxation, 7 runs (spin-polarised): from 15 s (8 atoms, 256 k-points, 8 steps) to 41 s (16 atoms, 128 k-points, 9 steps) on 16 vCPUs (AMD EPYC), summing to 3.1 min.", "r²SCAN single point, 11 runs: from 6 s (8 atoms, 256 k-points, light settings) to 33 s (8 atoms, 676 k-points, spin-polarised) on 4 vCPUs (AMD EPYC), summing to 4.2 min.", "r²SCAN single point, 8 runs (spin-polarised): from 14 s (16 atoms, 128 k-points, light settings) to 66 s (32 atoms, 64 k-points, light settings) on 16 vCPUs (AMD EPYC), summing to 3.6 min.", "r²SCAN single point with band energies (16 atoms, 324 k-points, bands at 100 k-points, spin-polarised): 41 s on 16 vCPUs (AMD EPYC).", "Together these used 2.4 vCPU-hours."]}}